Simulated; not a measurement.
{"formula": "Na2ThAs2", "space_group": "P-3m1", "property": "effective masses", "method": {"name": "r²SCAN+rVV10 without spin–orbit coupling or phonons, as the bare bands' conductivity masses, averaged over each edge's carriers at 300 K", "program": "The DFT code and BoltzTraP2 26.3.1", "known_error": "We have no test on the bands of thorium, whose masses depend strongly on the functional."}, "notes": ["A carrier's mass is the harmonic mean over directions.", "The distance to the next band is the least at one k-point, among the states within 0.1 eV of the edge.", "In reality an actinide's 5f bands are much changed by spin–orbit coupling and by correlation, which are left out, so the figures for any edge that is made of them are only a rough guide.", "Coordinates of k are in the reciprocal axes of the conventional cell.", "The remaining notes are on the crystal's structure and ground state.", "The gap in r²SCAN+rVV10 is typically 20 to 30% too narrow, by our tests."], "values": {"electron_mass_mₑ": 0.72, "electron_masses_by_direction_mₑ": {"in the ab plane": 0.62, "along c": 1.1}, "electron_density_of_states_mass_mₑ": 2.5, "effective_density_of_conduction_states_at_300_K_per_cm3": 9.9e+19, "conduction_bottom_at": "near k = (0, 0.35, 0.45)", "distance_to_the_next_conduction_band_eV": 0.7, "hole_mass_mₑ": 1.0, "hole_masses_by_direction_mₑ": {"in the ab plane": 0.92, "along c": 1.2}, "hole_density_of_states_mass_mₑ": 5.5, "effective_density_of_valence_states_at_300_K_per_cm3": 3.2e+20, "valence_top_at": "near k = (0.13, 0.13, 0)", "distance_to_the_next_valence_band_eV": 0.0}, "structure": {"cell": {"a": 4.477, "c": 7.509}, "sites": [["Na", "2d", "1/3", "2/3", 0.3795], ["Th", "1a", 0, 0, 0], ["As", "2d", "1/3", "2/3", 0.7924]], "relaxed_in": "r²SCAN+rVV10", "starting_structure": "a calculated one from the Alexandria database"}, "ground_state": {"method": "r²SCAN+rVV10", "program": "dft", "energy_above_hull_meV_per_atom": 0, "magnetic_order": "none"}, "run_times": {"this_property": ["r²SCAN+rVV10 single point with band energies, 2 runs (5 atoms, 75 k-points): 2 s (bands at 2 k-points) and 7 s (bands at 54 k-points) on 4 vCPUs.", "r²SCAN+rVV10 single point with band energies, 5 runs (5 atoms, 75 k-points): from 3 s (bands at 256 k-points) to 11 s (bands at 320 k-points) on 16 vCPUs, summing to 34 s.", "BoltzTraP2, band interpolation and Boltzmann transport (5 atoms, 4 bands, 808 irreducible k-points): 30 s on 4 vCPUs (Intel Xeon).", "Together these used 12 vCPU-minutes."]}}